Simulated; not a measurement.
{"pair": "Li–Au", "atomic_numbers": [3, 79], "series": ["Short-range repulsion between Li and another atom", "Short-range repulsion between Au and another atom"], "about": "The energy of two neutral atoms as they're pushed together, over that of the separate atoms in the same method. It sets how an ion scatters and slows in plasma etching, sputtering and implantation. Each value is that of the lowest electronic state found with the nuclei at rest. A real collision can be too fast to stay in that state, and can eject electrons, and in a solid the neighbours change the last few eV.", "method": "All-electron calculations in PySCF, spin-unrestricted, with scalar relativity (spin-free X2C), Gaussian nuclei, density fitting and no spin–orbit coupling. The basis is Dyall's uncontracted all-electron triple-zeta one, to which we added even-tempered diffuse functions, and d and f functions in its gaps. It has no counterpoise correction. Of the functionals, r²SCAN is the main one, and only ωB97M-V has a term for dispersion.", "search": "At each distance r²SCAN searched the spins and the numbers of filled σ, π, δ and φ orbitals, in the like double-zeta basis, with real orbitals and the symmetry C2v. It moved one electron at a time, tried the neighbouring distances' configurations and orbitals, and tried opposite spins on the two atoms. The other methods ranked up to twelve of its configurations within 2 eV of its lowest, in that basis. Its own lowest few and each of theirs were then run in the triple-zeta basis, where each method gives its lowest. They all start from r²SCAN's orbitals, so they can miss a state that it puts higher or lacks, as where Hartree–Fock would part the two spins further, or slide into another of the same symmetry. No solution's stability was tested, so one may be a saddle point, and too high. For each free atom, up to eight within 2 eV were run in every method. A d-block atom was also run from every high-spin filling of its s and d orbitals, and of their hybrids. Under about 100 eV, Hartree–Fock then made a like search of its own for the pair, and gives the lower of its two results. MP2 and CCSD(T) weren't run on that search's states.", "correlated_methods": "CCSD(T) is unrestricted MP2 in the triple-zeta basis, plus the difference between CCSD(T) and MP2 in the double-zeta one, without its highest empty orbitals. For the pair it's the lowest over the configurations that are lowest in r²SCAN, ωB97M-V or MP2. A run with an amplitude over 0.6 has broken down, and isn't counted, for the pair or for an atom. CCSD(T) also needs the same Hartree–Fock determinant in both bases. So under 100 eV it isn't given where a jump in the difference between their MP2 correlation energies suggests otherwise, as at about 0.2% of points. MP2 and CCSD(T) correlate the outer 36 of the 82 electrons, and are given only at distances where a gap still lies between those and the rest. In MP2 tests of four heavy pairs that freeze shallow shells, that raised the repulsion by up to 4% at 20 to 110 eV, and by up to 16% at a few eV.", "formulas": "ZBL, Kr–C and Molière aren't calculations of this pair. They're the general screened Coulomb formulas that simulators of sputtering and implantation use, with the last two on Firsov's screening length, as in SDTrimSP's manual (Mutzke et al., report IPP 2019-02).", "numerical_checks": "A sample of 89 pairs was searched again, about twice as widely. Atoms with open d shells are the hardest to search, and there is one such atom in 39 of those pairs, and two in 14. Of the sample's 1845 distances, the second search was over 0.05 eV lower at 5 (at worst by 0.08 eV, for Mg–La at 2.2 Å, or 4% of its energy of 2.11 eV), and the first at 4 (at worst by 0.12 eV, for Br–Zr at 2 Å, or 7.1% of its energy of -1.67 eV). At 24 test geometries of 12 pairs, a much finer grid, exact integrals on the same density, and dropping fewer nearly dependent functions each moved r²SCAN's repulsion by at most 0.004 eV, and at most 0.7%.", "lab_check": "This sort of pair hasn't been checked against measurements, which we have only for pairs of noble gases. Pairs of noble gases missed our check against 26 curves of 14 pairs, which were fitted to the scattering of fast beams between 1954 and 1974, and mostly come from one review (Leonas, Sov. Phys. Usp. 15, 266 (1973)). At the middles of those curves, from 0.4 to 78 eV, r²SCAN's closest approach is off by a mean 5.4% (the mark was 5%, the signed mean is +3.7% and the worst 13%), CCSD(T)'s by 5.4% and the ZBL formula's by 9.7%. In its changes between pairs, of a mean 0.61 Å, r²SCAN is off by 21% (the mark was a third), with the right sign in 219 of the 222 over 0.1 Å.", "free_atoms_in_r²SCAN": {"Li": {"spin": 1, "highest_filled_level_eV": -3.26}, "Au": {"spin": 1, "highest_filled_level_eV": -6.33}}, "energies_eV": [{"distance_Å": 0.125, "r²SCAN": 9760.6, "LDA": 9757.4, "PBE0": 9759.1, "ωB97M-V": 9759.6, "Hartree–Fock": 9758.6, "MP2": 9757.4, "CCSD(T)": 9757.6, "ZBL": 10813.9, "Kr–C": 10107.8, "Molière": 9689.0}, {"distance_Å": 0.15, "r²SCAN": 6928.3, "LDA": 6925.9, "PBE0": 6927.2, "ωB97M-V": 6927.5, "Hartree–Fock": 6926.1, "MP2": 6924.8, "CCSD(T)": 6925.0, "ZBL": 7808.0, "Kr–C": 7243.9, "Molière": 6961.9}, {"distance_Å": 0.2, "r²SCAN": 3831.4, "LDA": 3830.1, "PBE0": 3831.0, "ωB97M-V": 3831.1, "Hartree–Fock": 3829.3, "MP2": 3827.8, "CCSD(T)": 3828.0, "ZBL": 4475.4, "Kr–C": 4120.0, "Molière": 4006.5}, {"distance_Å": 0.25, "r²SCAN": 2349.8, "LDA": 2348.3, "PBE0": 2349.7, "ωB97M-V": 2350.0, "Hartree–Fock": 2349.0, "MP2": 2346.8, "CCSD(T)": 2347.1, "ZBL": 2786.5, "Kr–C": 2558.0, "Molière": 2544.9}, {"distance_Å": 0.3, "r²SCAN": 1548.1, "LDA": 1545.9, "PBE0": 1548.2, "ωB97M-V": 1548.5, "Hartree–Fock": 1548.8, "MP2": 1545.8, "CCSD(T)": 1546.2, "ZBL": 1834.5, "Kr–C": 1680.8, "Molière": 1726.6}, {"distance_Å": 0.35, "r²SCAN": 1061.5, "LDA": 1059.2, "PBE0": 1061.7, "ωB97M-V": 1061.9, "Hartree–Fock": 1063.2, "MP2": 1059.5, "CCSD(T)": 1060.0, "ZBL": 1258.6, "Kr–C": 1149.7, "Molière": 1226.2}, {"distance_Å": 0.4, "r²SCAN": 745.5, "LDA": 743.4, "PBE0": 745.8, "ωB97M-V": 745.8, "Hartree–Fock": 747.4, "MP2": 743.6, "CCSD(T)": 744.1, "ZBL": 891.7, "Kr–C": 810.8, "Molière": 899.5}, {"distance_Å": 0.45, "r²SCAN": 534.6, "LDA": 532.6, "PBE0": 534.9, "ωB97M-V": 534.8, "Hartree–Fock": 536.3, "MP2": 532.9, "CCSD(T)": 533.3, "ZBL": 648.4, "Kr–C": 586.0, "Molière": 675.6}, {"distance_Å": 0.5, "r²SCAN": 391.3, "LDA": 389.4, "PBE0": 391.6, "ωB97M-V": 391.5, "Hartree–Fock": 393.0, "MP2": 389.8, "CCSD(T)": 390.1, "ZBL": 481.8, "Kr–C": 432.2, "Molière": 516.3}, {"distance_Å": 0.6, "r²SCAN": 221.5, "LDA": 219.5, "PBE0": 221.7, "ωB97M-V": 221.7, "Hartree–Fock": 223.3, "MP2": 220.5, "CCSD(T)": 220.7, "ZBL": 279.8, "Kr–C": 246.9, "Molière": 312.9}, {"distance_Å": 0.7, "r²SCAN": 132.3, "LDA": 130.2, "PBE0": 132.4, "ωB97M-V": 132.5, "Hartree–Fock": 134.4, "MP2": 131.8, "CCSD(T)": 131.8, "ZBL": 171.1, "Kr–C": 148.4, "Molière": 196.1}, {"distance_Å": 0.8, "r²SCAN": 81.4, "LDA": 79.36, "PBE0": 81.56, "ωB97M-V": 81.64, "Hartree–Fock": 83.71, "MP2": 81.13, "CCSD(T)": 81.17, "ZBL": 108.8, "Kr–C": 92.77, "Molière": 125.8}, {"distance_Å": 0.9, "r²SCAN": 50.88, "LDA": 48.98, "PBE0": 51.06, "ωB97M-V": 51.13, "Hartree–Fock": 53.3, "MP2": 50.58, "CCSD(T)": 50.74, "ZBL": 71.21, "Kr–C": 59.73, "Molière": 82.0}, {"distance_Å": 1.0, "r²SCAN": 31.96, "LDA": 30.3, "PBE0": 32.17, "ωB97M-V": 32.22, "Hartree–Fock": 34.34, "MP2": 31.64, "CCSD(T)": 31.86, "ZBL": 47.75, "Kr–C": 39.34, "Molière": 54.15}, {"distance_Å": 1.1, "r²SCAN": 19.93, "LDA": 18.54, "PBE0": 20.18, "ωB97M-V": 20.23, "Hartree–Fock": 22.18, "MP2": 19.65, "CCSD(T)": 19.86, "ZBL": 32.66, "Kr–C": 26.37, "Molière": 36.12}, {"distance_Å": 1.2, "r²SCAN": 12.18, "LDA": 11.0, "PBE0": 12.47, "ωB97M-V": 12.52, "Hartree–Fock": 14.36, "MP2": 11.93, "CCSD(T)": 12.13, "ZBL": 22.73, "Kr–C": 17.92, "Molière": 24.3}, {"distance_Å": 1.3, "r²SCAN": 7.097, "LDA": 6.081, "PBE0": 7.417, "ωB97M-V": 7.471, "Hartree–Fock": 9.253, "MP2": 6.869, "CCSD(T)": 7.062, "ZBL": 16.07, "Kr–C": 12.31, "Molière": 16.46}, {"distance_Å": 1.4, "r²SCAN": 3.699, "LDA": 2.804, "PBE0": 4.041, "ωB97M-V": 4.097, "Hartree–Fock": 5.851, "MP2": 3.476, "CCSD(T)": 3.672, "ZBL": 11.52, "Kr–C": 8.528, "Molière": 11.22}, {"distance_Å": 1.5, "r²SCAN": 1.387, "LDA": 0.586, "PBE0": 1.744, "ωB97M-V": 1.8, "Hartree–Fock": 3.535, "MP2": 1.158, "CCSD(T)": 1.36, "ZBL": 8.364, "Kr–C": 5.95, "Molière": 7.684}, {"distance_Å": 1.6, "r²SCAN": -0.2, "LDA": -0.926, "PBE0": 0.165, "ωB97M-V": 0.218, "Hartree–Fock": 1.933, "MP2": -0.438, "CCSD(T)": -0.233, "ZBL": 6.146, "Kr–C": 4.176, "Molière": 5.287}, {"distance_Å": 1.8, "r²SCAN": -2.026, "LDA": -2.639, "PBE0": -1.656, "ωB97M-V": -1.617, "Hartree–Fock": 0.039, "MP2": -2.268, "CCSD(T)": -2.074, "ZBL": 3.429, "Kr–C": 2.085, "Molière": 2.531}], "closest_approach": {"about": "The turning point of a head-on collision with that energy in the centre-of-mass frame, by interpolating each method's energies.", "values": [{"energy_eV": 1, "distance_Å": {"r²SCAN": 1.521, "LDA": 1.478, "PBE0": 1.543, "ωB97M-V": 1.546, "Hartree–Fock": 1.659, "MP2": 1.508, "CCSD(T)": 1.52, "ZBL": 2.27, "Kr–C": 2.016, "Molière": 2.057}, "formulas'_errors_in_%_of_r²SCAN's_distance": {"ZBL": 49.2, "Kr–C": 32.5, "Molière": 35.2}, "of_the_methods_but_Hartree–Fock": {"spread_in_%_of_r²SCAN's_distance": 4.5, "against_ZBL": "all stop the atoms closer together"}}, {"energy_eV": 3, "distance_Å": {"r²SCAN": 1.426, "LDA": 1.393, "PBE0": 1.441, "ωB97M-V": 1.443, "Hartree–Fock": 1.531, "MP2": 1.418, "CCSD(T)": 1.425, "ZBL": 1.848, "Kr–C": 1.695, "Molière": 1.754}, "formulas'_errors_in_%_of_r²SCAN's_distance": {"ZBL": 29.5, "Kr–C": 18.8, "Molière": 22.9}, "of_the_methods_but_Hartree–Fock": {"spread_in_%_of_r²SCAN's_distance": 3.5, "against_ZBL": "all stop the atoms closer together"}}, {"energy_eV": 10, "distance_Å": {"r²SCAN": 1.238, "LDA": 1.217, "PBE0": 1.244, "ωB97M-V": 1.245, "Hartree–Fock": 1.283, "MP2": 1.234, "CCSD(T)": 1.237, "ZBL": 1.444, "Kr–C": 1.356, "Molière": 1.43}, "formulas'_errors_in_%_of_r²SCAN's_distance": {"ZBL": 16.6, "Kr–C": 9.6, "Molière": 15.5}, "of_the_methods_but_Hartree–Fock": {"spread_in_%_of_r²SCAN's_distance": 2.2, "against_ZBL": "all stop the atoms closer together"}}, {"energy_eV": 30, "distance_Å": {"r²SCAN": 1.014, "LDA": 1.002, "PBE0": 1.015, "ωB97M-V": 1.015, "Hartree–Fock": 1.031, "MP2": 1.011, "CCSD(T)": 1.013, "ZBL": 1.123, "Kr–C": 1.067, "Molière": 1.147}, "formulas'_errors_in_%_of_r²SCAN's_distance": {"ZBL": 10.8, "Kr–C": 5.3, "Molière": 13.1}, "of_the_methods_but_Hartree–Fock": {"spread_in_%_of_r²SCAN's_distance": 1.3, "against_ZBL": "all stop the atoms closer together"}}, {"energy_eV": 100, "distance_Å": {"r²SCAN": 0.757, "LDA": 0.753, "PBE0": 0.757, "ωB97M-V": 0.758, "Hartree–Fock": 0.762, "MP2": 0.756, "CCSD(T)": 0.756, "ZBL": 0.819, "Kr–C": 0.784, "Molière": 0.853}, "formulas'_errors_in_%_of_r²SCAN's_distance": {"ZBL": 8.2, "Kr–C": 3.5, "Molière": 12.7}, "of_the_methods_but_Hartree–Fock": {"spread_in_%_of_r²SCAN's_distance": 0.6, "against_ZBL": "all stop the atoms closer together"}}, {"energy_eV": 300, "distance_Å": {"r²SCAN": 0.545, "LDA": 0.544, "PBE0": 0.545, "ωB97M-V": 0.545, "Hartree–Fock": 0.546, "MP2": 0.544, "CCSD(T)": 0.545, "ZBL": 0.587, "Kr–C": 0.564, "Molière": 0.609}, "formulas'_errors_in_%_of_r²SCAN's_distance": {"ZBL": 7.6, "Kr–C": 3.4, "Molière": 11.7}, "of_the_methods_but_Hartree–Fock": {"spread_in_%_of_r²SCAN's_distance": 0.2, "against_ZBL": "all stop the atoms closer together"}}, {"energy_eV": 1000, "distance_Å": {"r²SCAN": 0.3582, "LDA": 0.3579, "PBE0": 0.3583, "ωB97M-V": 0.3583, "Hartree–Fock": 0.3585, "MP2": 0.358, "CCSD(T)": 0.358, "ZBL": 0.3829, "Kr–C": 0.3695, "Molière": 0.3824}, "formulas'_errors_in_%_of_r²SCAN's_distance": {"ZBL": 6.9, "Kr–C": 3.1, "Molière": 6.7}, "of_the_methods_but_Hartree–Fock": {"spread_in_%_of_r²SCAN's_distance": 0.1, "against_ZBL": "all stop the atoms closer together"}}, {"energy_eV": 3000, "distance_Å": {"r²SCAN": 0.2239, "LDA": 0.2239, "PBE0": 0.2239, "ωB97M-V": 0.224, "Hartree–Fock": 0.2239, "MP2": 0.2238, "CCSD(T)": 0.2238, "ZBL": 0.2418, "Kr–C": 0.2325, "Molière": 0.2309}, "formulas'_errors_in_%_of_r²SCAN's_distance": {"ZBL": 7.9, "Kr–C": 3.8, "Molière": 3.1}, "of_the_methods_but_Hartree–Fock": {"spread_in_%_of_r²SCAN's_distance": 0.1, "against_ZBL": "all stop the atoms closer together"}}]}, "momentum_transfer_cross_section": {"about": "The classical scattering integral of 1 − cos θ over the impact area, at that energy in the centre-of-mass frame, by our own quadrature. A calculated curve counts only where it's positive, so the pair's attraction is left out. The nuclear stopping is the energy that the moving atom loses to one at rest, integrated over the impact area, and so is that area times half its loss in a head-on collision. It's for the elements' mean masses, and leaves out electronic stopping.", "values": [{"energy_eV": 100, "area_Å²": {"r²SCAN": 2.21, "LDA": 2.17, "PBE0": 2.21, "ωB97M-V": 2.21, "Hartree–Fock": 2.24, "MP2": 2.2, "CCSD(T)": 2.2, "ZBL": 2.58, "Kr–C": 2.36, "Molière": 2.78}, "formulas'_errors_in_%_of_r²SCAN's_area": {"ZBL": 17.0, "Kr–C": 6.8, "Molière": 25.9}, "nuclear_stopping": {"Li on Au": {"energy_in_the_laboratory_eV": 104, "eV_Å²": {"r²SCAN": 15.0, "ZBL": 17.6}}, "Au on Li": {"energy_in_the_laboratory_eV": 2938, "eV_Å²": {"r²SCAN": 426.0, "ZBL": 499.0}}}}, {"energy_eV": 300, "area_Å²": {"r²SCAN": 1.19, "LDA": 1.19, "PBE0": 1.19, "ωB97M-V": 1.19, "Hartree–Fock": 1.2, "MP2": 1.19, "CCSD(T)": 1.19, "ZBL": 1.38, "Kr–C": 1.27, "Molière": 1.5}, "formulas'_errors_in_%_of_r²SCAN's_area": {"ZBL": 15.4, "Kr–C": 6.3, "Molière": 25.7}, "nuclear_stopping": {"Li on Au": {"energy_in_the_laboratory_eV": 311, "eV_Å²": {"r²SCAN": 24.4, "ZBL": 28.2}}, "Au on Li": {"energy_in_the_laboratory_eV": 8814, "eV_Å²": {"r²SCAN": 692.0, "ZBL": 799.0}}}}, {"energy_eV": 1000, "area_Å²": {"r²SCAN": 0.543, "LDA": 0.542, "PBE0": 0.543, "ωB97M-V": 0.543, "Hartree–Fock": 0.543, "MP2": 0.542, "CCSD(T)": 0.542, "ZBL": 0.62, "Kr–C": 0.577, "Molière": 0.646}, "formulas'_errors_in_%_of_r²SCAN's_area": {"ZBL": 14.3, "Kr–C": 6.3, "Molière": 19.1}, "nuclear_stopping": {"Li on Au": {"energy_in_the_laboratory_eV": 1035, "eV_Å²": {"r²SCAN": 36.9, "ZBL": 42.2}}, "Au on Li": {"energy_in_the_laboratory_eV": 29381, "eV_Å²": {"r²SCAN": 1050.0, "ZBL": 1200.0}}}}, {"energy_eV": 3000, "area_Å²": {"r²SCAN": 0.23, "LDA": 0.23, "PBE0": 0.23, "ωB97M-V": 0.23, "Hartree–Fock": 0.23, "MP2": 0.23, "CCSD(T)": 0.23, "ZBL": 0.265, "Kr–C": 0.247, "Molière": 0.254}, "formulas'_errors_in_%_of_r²SCAN's_area": {"ZBL": 15.4, "Kr–C": 7.2, "Molière": 10.4}, "nuclear_stopping": {"Li on Au": {"energy_in_the_laboratory_eV": 3106, "eV_Å²": {"r²SCAN": 47.0, "ZBL": 54.2}}, "Au on Li": {"energy_in_the_laboratory_eV": 88144, "eV_Å²": {"r²SCAN": 1330.0, "ZBL": 1540.0}}}}]}, "electronic_states": {"about": "In r²SCAN. The screening is the energy as a share of the bare nuclei's repulsion. The spin is the excess of electrons with one spin over those with the other, or 2S. Where S² is well over S(S + 1), the determinant mixes several spin states, and its spin needn't be the true ground state's. Other methods' spins are given where their lowest configuration's differs. A dipole is positive if the second atom's end is. The next configuration's energy is over the lowest's, and is given only where one that was run lies within 1 eV. It has to differ in its numbers of σ, π, δ or φ electrons, or of doubly filled orbitals.", "values": [{"distance_Å": 0.125, "screening": 0.358, "electrons": "29 σ, 33 π, 16 δ, 4 φ", "spin": 2, "S²": 2.0, "highest_filled_level_eV": -3.97, "dipole_D": -0.08, "next_configuration_eV": 0.49, "starts_tried": 10}, {"distance_Å": 0.15, "screening": 0.305, "electrons": "29 σ, 33 π, 16 δ, 4 φ", "spin": 2, "S²": 2.0, "highest_filled_level_eV": -3.92, "dipole_D": -0.08, "next_configuration_eV": 0.51, "starts_tried": 12}, {"distance_Å": 0.2, "screening": 0.225, "electrons": "29 σ, 33 π, 16 δ, 4 φ", "spin": 2, "S²": 2.0, "highest_filled_level_eV": -3.87, "dipole_D": -0.12, "next_configuration_eV": 0.41, "starts_tried": 12}, {"distance_Å": 0.25, "screening": 0.172, "electrons": "29 σ, 33 π, 16 δ, 4 φ", "spin": 2, "S²": 2.0, "highest_filled_level_eV": -3.83, "dipole_D": -0.21, "next_configuration_eV": 0.34, "starts_tried": 12}, {"distance_Å": 0.3, "screening": 0.136, "electrons": "29 σ, 33 π, 16 δ, 4 φ", "spin": 2, "S²": 2.0, "highest_filled_level_eV": -3.74, "dipole_D": -0.3, "spin_in_other_methods": {"LDA": 0, "PBE0": 0, "ωB97M-V": 0, "MP2": 0, "CCSD(T)": 0}, "next_configuration_eV": 0.13, "starts_tried": 12}, {"distance_Å": 0.35, "screening": 0.109, "electrons": "30 σ, 32 π, 16 δ, 4 φ", "spin": 0, "S²": 0.0, "highest_filled_level_eV": -3.71, "dipole_D": -2.12, "spin_in_other_methods": {"Hartree–Fock": 2}, "next_configuration_eV": 0.16, "starts_tried": 11}, {"distance_Å": 0.4, "screening": 0.0874, "electrons": "30 σ, 32 π, 16 δ, 4 φ", "spin": 0, "S²": 0.0, "highest_filled_level_eV": -3.81, "dipole_D": -2.14, "next_configuration_eV": 0.4, "starts_tried": 7}, {"distance_Å": 0.45, "screening": 0.0705, "electrons": "30 σ, 32 π, 16 δ, 4 φ", "spin": 0, "S²": 0.0, "highest_filled_level_eV": -3.88, "dipole_D": -2.06, "next_configuration_eV": 0.52, "starts_tried": 7}, {"distance_Å": 0.5, "screening": 0.0573, "electrons": "30 σ, 32 π, 16 δ, 4 φ", "spin": 0, "S²": 0.0, "highest_filled_level_eV": -3.91, "dipole_D": -1.99, "next_configuration_eV": 0.57, "starts_tried": 7}, {"distance_Å": 0.6, "screening": 0.0389, "electrons": "30 σ, 32 π, 16 δ, 4 φ", "spin": 0, "S²": 0.0, "highest_filled_level_eV": -3.95, "dipole_D": -2.06, "next_configuration_eV": 0.6, "starts_tried": 7}, {"distance_Å": 0.7, "screening": 0.0271, "electrons": "30 σ, 32 π, 16 δ, 4 φ", "spin": 0, "S²": 0.0, "highest_filled_level_eV": -3.94, "dipole_D": -2.59, "next_configuration_eV": 0.64, "starts_tried": 7}, {"distance_Å": 0.8, "screening": 0.0191, "electrons": "30 σ, 32 π, 16 δ, 4 φ", "spin": 0, "S²": 0.0, "highest_filled_level_eV": -3.87, "dipole_D": -3.58, "spin_in_other_methods": {"Hartree–Fock": 2}, "next_configuration_eV": 0.72, "starts_tried": 8}, {"distance_Å": 0.9, "screening": 0.0134, "electrons": "30 σ, 32 π, 16 δ, 4 φ", "spin": 0, "S²": 0.0, "highest_filled_level_eV": -3.77, "dipole_D": -4.72, "spin_in_other_methods": {"Hartree–Fock": 2}, "next_configuration_eV": 0.92, "starts_tried": 8}, {"distance_Å": 1.0, "screening": 0.00936, "electrons": "30 σ, 32 π, 16 δ, 4 φ", "spin": 0, "S²": 0.0, "highest_filled_level_eV": -3.8, "dipole_D": -5.3, "starts_tried": 8}, {"distance_Å": 1.1, "screening": 0.00642, "electrons": "30 σ, 32 π, 16 δ, 4 φ", "spin": 0, "S²": 0.0, "highest_filled_level_eV": -4.14, "dipole_D": -4.93, "starts_tried": 8}, {"distance_Å": 1.2, "screening": 0.00428, "electrons": "30 σ, 32 π, 16 δ, 4 φ", "spin": 0, "S²": 0.0, "highest_filled_level_eV": -4.61, "dipole_D": -4.41, "starts_tried": 8}, {"distance_Å": 1.3, "screening": 0.0027, "electrons": "30 σ, 32 π, 16 δ, 4 φ", "spin": 0, "S²": 0.0, "highest_filled_level_eV": -5.03, "dipole_D": -4.1, "starts_tried": 5}, {"distance_Å": 1.4, "screening": 0.00152, "electrons": "30 σ, 32 π, 16 δ, 4 φ", "spin": 0, "S²": 0.0, "highest_filled_level_eV": -5.32, "dipole_D": -3.97, "starts_tried": 5}, {"distance_Å": 1.5, "screening": 0.00061, "electrons": "30 σ, 32 π, 16 δ, 4 φ", "spin": 0, "S²": 0.0, "highest_filled_level_eV": -5.47, "dipole_D": -3.99, "starts_tried": 5}, {"distance_Å": 1.6, "screening": -9.37e-05, "electrons": "30 σ, 32 π, 16 δ, 4 φ", "spin": 0, "S²": 0.0, "highest_filled_level_eV": -5.51, "dipole_D": -4.1, "starts_tried": 5}, {"distance_Å": 1.8, "screening": -0.00107, "electrons": "30 σ, 32 π, 16 δ, 4 φ", "spin": 0, "S²": 0.0, "highest_filled_level_eV": -5.4, "dipole_D": -4.52, "starts_tried": 5}]}, "convergence_with_the_basis": [{"distance_Å": 0.25, "r²SCAN_eV": {"double_zeta": 2359.3, "triple_zeta": 2349.8, "quadruple_zeta": 2348.2}, "triple_over_quadruple_in_%": 0.1}, {"distance_Å": 0.5, "r²SCAN_eV": {"double_zeta": 393.7, "triple_zeta": 391.3, "quadruple_zeta": 391.0}, "triple_over_quadruple_in_%": 0.1}, {"distance_Å": 1.0, "r²SCAN_eV": {"double_zeta": 32.48, "triple_zeta": 31.96, "quadruple_zeta": 31.9}, "triple_over_quadruple_in_%": 0.2}, {"distance_Å": 1.4, "r²SCAN_eV": {"double_zeta": 3.87, "triple_zeta": 3.699, "quadruple_zeta": 3.685}, "triple_over_quadruple_in_%": 0.4}], "against_VASP": {"about": "How close VASP's PAW files can come. These are other runs than those above: r²SCAN without spin and with Fermi smearing of 0.3 eV, for the pair and its atoms, so that both codes treat spin and occupations alike. The values are free energies. VASP had its PBE-made files, a cubic box of 11 Å and the stated cutoff. Its error is against PySCF with all electrons, and includes those of its frozen cores, its overlapping spheres, its cutoff and its box, and that of PySCF's basis. The box's reached 3.5% in tests with Cs, at 3 eV. VASP's error is given as a percentage only where the all-electron repulsion is over 3 eV. A null is a run that didn't converge or finish, as VASP's may not where its spheres overlap far.", "values": [{"distance_Å": 0.7, "all_electrons_eV": 132.3, "VASP_eV": {"Li and Au at 400 eV": 35.88, "Li_sv and Au at 500 eV": 17.42, "Li_AE_GW and Au_sv_GW at 900 eV": 151.2}, "error_in_%": {"Li and Au at 400 eV": -72.9, "Li_sv and Au at 500 eV": -86.8, "Li_AE_GW and Au_sv_GW at 900 eV": 14.3}}, {"distance_Å": 0.8, "all_electrons_eV": 81.45, "VASP_eV": {"Li and Au at 400 eV": 22.55, "Li_sv and Au at 500 eV": -31.64, "Li_AE_GW and Au_sv_GW at 900 eV": 90.24}, "error_in_%": {"Li and Au at 400 eV": -72.3, "Li_sv and Au at 500 eV": -138.9, "Li_AE_GW and Au_sv_GW at 900 eV": 10.8}}, {"distance_Å": 0.9, "all_electrons_eV": 50.95, "VASP_eV": {"Li and Au at 400 eV": 15.18, "Li_sv and Au at 500 eV": -49.54, "Li_AE_GW and Au_sv_GW at 900 eV": 55.58}, "error_in_%": {"Li and Au at 400 eV": -70.2, "Li_sv and Au at 500 eV": -197.2, "Li_AE_GW and Au_sv_GW at 900 eV": 9.1}}, {"distance_Å": 1.0, "all_electrons_eV": 32.05, "VASP_eV": {"Li and Au at 400 eV": 11.17, "Li_sv and Au at 500 eV": -39.13, "Li_AE_GW and Au_sv_GW at 900 eV": 34.3}, "error_in_%": {"Li and Au at 400 eV": -65.2, "Li_sv and Au at 500 eV": -222.1, "Li_AE_GW and Au_sv_GW at 900 eV": 7.0}}, {"distance_Å": 1.1, "all_electrons_eV": 20.05, "VASP_eV": {"Li and Au at 400 eV": 8.658, "Li_sv and Au at 500 eV": -16.59, "Li_AE_GW and Au_sv_GW at 900 eV": 20.94}, "error_in_%": {"Li and Au at 400 eV": -56.8, "Li_sv and Au at 500 eV": -182.8, "Li_AE_GW and Au_sv_GW at 900 eV": 4.5}}, {"distance_Å": 1.2, "all_electrons_eV": 12.3, "VASP_eV": {"Li and Au at 400 eV": 6.561, "Li_sv and Au at 500 eV": 0.596, "Li_AE_GW and Au_sv_GW at 900 eV": 12.66}, "error_in_%": {"Li and Au at 400 eV": -46.7, "Li_sv and Au at 500 eV": -95.2, "Li_AE_GW and Au_sv_GW at 900 eV": 2.8}}, {"distance_Å": 1.3, "all_electrons_eV": 7.227, "VASP_eV": {"Li and Au at 400 eV": 4.539, "Li_sv and Au at 500 eV": 5.309, "Li_AE_GW and Au_sv_GW at 900 eV": 7.418}, "error_in_%": {"Li and Au at 400 eV": -37.2, "Li_sv and Au at 500 eV": -26.5, "Li_AE_GW and Au_sv_GW at 900 eV": 2.6}}, {"distance_Å": 1.4, "all_electrons_eV": 3.83, "VASP_eV": {"Li and Au at 400 eV": 2.657, "Li_sv and Au at 500 eV": 4.021, "Li_AE_GW and Au_sv_GW at 900 eV": 3.957}, "error_in_%": {"Li and Au at 400 eV": -30.6, "Li_sv and Au at 500 eV": 5.0, "Li_AE_GW and Au_sv_GW at 900 eV": 3.3}}, {"distance_Å": 1.5, "all_electrons_eV": 1.519, "VASP_eV": {"Li and Au at 400 eV": 1.038, "Li_sv and Au at 500 eV": 1.966, "Li_AE_GW and Au_sv_GW at 900 eV": 1.598}}, {"distance_Å": 1.6, "all_electrons_eV": -0.068, "VASP_eV": {"Li and Au at 400 eV": -0.256, "Li_sv and Au at 500 eV": 0.226, "Li_AE_GW and Au_sv_GW at 900 eV": -0.022}}, {"distance_Å": 1.8, "all_electrons_eV": -1.894, "VASP_eV": {"Li and Au at 400 eV": -1.921, "Li_sv and Au at 500 eV": -1.842, "Li_AE_GW and Au_sv_GW at 900 eV": -1.878}}]}, "run_times": ["a free atom's levels in PySCF, in r²SCAN and then Hartree–Fock, to choose its frozen core, 2 runs (1 atoms): 3 to 28 s each on 16 vCPUs (AMD EPYC).", "all-electron runs of a free atom in PySCF: a search of its configurations in r²SCAN, and then LDA, PBE0, ωB97M-V, Hartree–Fock, MP2 and CCSD(T), 2 runs (1 atoms): 7 to 83 s each on 16 vCPUs (AMD EPYC).", "all-electron runs of the pair at each distance in PySCF: a search of its configurations in r²SCAN, and then LDA, PBE0, ωB97M-V, Hartree–Fock, MP2 and CCSD(T) (2 atoms): 1,671 s on 32 vCPUs (AMD EPYC).", "a search of the pair's configurations, in all-electron Hartree–Fock in PySCF (2 atoms): 480 s on 16 vCPUs (AMD EPYC).", "all-electron runs of a free atom in PySCF, from each high-spin filling of its s and d orbitals: r²SCAN, LDA, PBE0, ωB97M-V, Hartree–Fock, MP2 and CCSD(T) (1 atoms): 163 s on 16 vCPUs (AMD EPYC).", "all-electron r²SCAN single points without spin in PySCF, of the pair and its atoms (2 atoms): 95 s on 16 vCPUs (AMD EPYC)."]}